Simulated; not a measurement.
{"formula": "Sr2CoO4", "space_group": "P1", "property": "Bader charges", "method": {"name": "r²SCAN+U (U = 2.3 eV on Co), with Bader's analysis of the density", "program": "our DFT code", "known_error": "In our tests on over 100 crystals, our DFT code's and VASP's mean charges of an element differed by 0.01 e in the median, and by about 0.3 e at most, in perchlorates, where our DFT code's match a calculation with all the electrons."}, "notes": ["Sites are numbered by element in the order of the structure's list, and are given only where an element's atoms differ by 0.05 e or more.", "A Bader charge is not an oxidation state: in a salt it's usually smaller, and in an alloy it also counts how the atoms share the space.", "Our own script averages the atoms' charges, and gives any maximum of the density on a bond between two like atoms of a non-metal or metalloid to those atoms.", "The remaining notes are on the crystal's structure and ground state.", "In our tests on oxides, the gap in r²SCAN with a U missed measured ones by 0.5 eV on average, and was about as often too wide as too narrow.", "r²SCAN+U can choose the wrong magnetic order, or give one to a crystal that really has none."], "caution": "The crystal's structure or ground state is in some doubt; see the notes after the results.", "structure": {"cell": {"a": 6.787, "b": 7.629, "c": 8.618, "alpha": 116.26, "beta": 97.53, "gamma": 106.34}, "sites": [["Sr", "1a", 0, 0, 0], ["Sr", "1a", -0.0017, 0.2558, 0.5048], ["Sr", "1a", -0.0012, 0.7472, 0.5034], ["Sr", "1a", 0.5711, 0.9616, 0.6463], ["Sr", "1a", 0.5715, 0.214, 0.1421], ["Sr", "1a", 0.5699, 0.4699, 0.6473], ["Sr", "1a", 0.5711, 0.7139, 0.1434], ["Sr", "1a", 0.9984, 0.4983, 0.9988], ["Co", "1a", 0.2847, 0.9825, 0.3227], ["Co", "1a", 0.285, 0.2317, 0.8213], ["Co", "1a", 0.2848, 0.4829, 0.3243], ["Co", "1a", 0.285, 0.7337, 0.8254], ["O", "1a", 0.286, 0.9666, 0.8237], ["O", "1a", 0.2844, 0.7148, 0.3202], ["O", "1a", 0.2849, 0.8565, 0.0715], ["O", "1a", 0.285, 0.1159, 0.5893], ["O", "1a", 0.2852, 0.2475, 0.3208], ["O", "1a", 0.2848, 0.347, 0.052], ["O", "1a", 0.284, 0.4989, 0.8235], ["O", "1a", 0.2849, 0.6109, 0.5804], ["O", "1a", 0.5896, 0.1005, 0.4064], ["O", "1a", 0.6028, 0.3528, 0.902], ["O", "1a", 0.6021, 0.6003, 0.3997], ["O", "1a", 0.6036, 0.8523, 0.9057], ["O", "1a", 0.9675, 0.3614, 0.242], ["O", "1a", 0.9665, 0.6146, 0.7454], ["O", "1a", 0.98, 0.8733, 0.2546], ["O", "1a", 0.9671, 0.112, 0.7421]], "relaxed_in": "r²SCAN+U (U = 2.3 eV on Co)", "starting_structure": "a calculated one from the Materials Project"}, "values": {"mean_charges_e": {"Sr": 1.6, "Co": 1.74, "O": -1.23}, "charges_of_unlike_sites_e": {"O1": -1.14, "O2": -1.17, "O3": -1.21, "O4": -1.18, "O5": -1.16, "O6": -1.16, "O7": -1.14, "O8": -1.2, "O9": -1.3, "O10": -1.31, "O11": -1.3, "O12": -1.28, "O13": -1.3, "O14": -1.28, "O15": -1.3, "O16": -1.31}, "mean_basin_volumes_Å3": {"Sr": 16.0, "Co": 6.9, "O": 13.2}}, "ground_state": {"method": "r²SCAN+U", "program": "our DFT code", "energy_above_hull_meV_per_atom": 3, "magnetic_order": "ferromagnetic", "kind_of_order_is_decided_in_this_method": false}, "notes_on_the_results": {"notes": ["The remaining notes are on the crystal's structure and ground state.", "The magnetic order is undecided, since the lowest states are too close to rank with confidence.", "The gap depends on the order: in r²SCAN+U and on the same k-points, another state, with opposed spins and no net moment, has a gap that is 0.13 eV wider."]}, "run_times": {"this_property": ["Our DFT code, r²SCAN+U single point with Bader charges (28 atoms, 180 k-points, spin-polarised): 5.7 min on 16 vCPUs (Intel Xeon)."]}}